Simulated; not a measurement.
{"material": "amorphous La₀.₉Ba₀.₁O₁.₄₅ on 4H-SiC", "family": "amorphous insulators on GaN and silicon carbide", "design": {"channel": "4H-SiC", "host": "La", "guest": "Ba", "share": 0.1, "nitrogen": 0}, "what": "one cell of amorphous La₀.₉Ba₀.₁O₁.₄₅", "formula": "Ba4La34O55", "method": "Quenched from the melt with the learned potential PET-MAD, which also gave the vibrations, and relaxed with its cell in r²SCAN (our DFT code). The gap with vibrations is from one snapshot, so its difference from the gap at rest is noisy. A gap is at Γ. It passes over one filled level for every 20 anions, and up to as many empty ones that are spread over fewer than ten atoms. The optical permittivity is from r²SCAN in VASP.", "check_against_measurements": {"summary": "Barriers for holes were compared with 18 photoemission values from three groups, mostly of simple oxides on GaN. A change of insulator within one group's values was 0.63 eV off, against 1.03 eV for predicting no change, but among the metal oxides alone it was hardly better than predicting no change. Barriers for electrons failed the same check (1.6 eV off, no better than no change), and oxynitrides, the interface's own dipole and the other properties are unchecked.", "properties": {"barrier for holes": {"bar": "missed, with an error in a change of 0.63 eV, where 0.5 was allowed and predicting no change gives 1.03", "least_change_taken_as_resolved": "0.65 eV"}}, "failed": {"barrier for electrons": "an error in a change of 1.63 eV, against a bar of 0.50 and 1.60 for predicting no change"}}, "known_limit": "Against 12 measured cases on GaN and SiC, ten of this method's conduction edges were within about 0.8 eV, as often high as low. MgO's was about 3 eV too low, and that of an oxide of Al and Ti 1.5 eV too high. So a change in the barrier for electrons between insulators was no better than predicting none.", "caveats": ["By our own rule, a cell is partly crystallised if its cations' strongest Bragg peak is over half a perfect crystal's. Glassy ones have 0.15 to 0.4 of it, and some lie between.", "The hybrid's gaps of these glasses can miss those of real films by about 2 eV either way. Silica's is 9.9 eV against a measured 8.9 (Afanas'ev and Stesmans, 2000), and MgO's barriers on GaN are 2.3 eV for holes and 0.1 for electrons, against a measured 1.2 and 2.8 (Supardan and colleagues, 2019)."], "quench_ps": 14.1, "partly_crystallised": false, "density_g_cm3": 6.055, "optical_permittivity_zz": 4.205, "gap_ev": {"r2scan": 3.687, "hse06": 4.646, "dielectric_dependent_pbe0": 5.274, "dielectric_dependent_pbe0_with_vibrations": 5.076}, "cations": {"Ba": {"anions_around": 6.0, "median_bond_angstrom": 2.758}, "La": {"anions_around": 6.088, "median_bond_angstrom": 2.446}}, "largest_force_left_ev_angstrom": 0.032, "structure_from_learned_potential": {"lattice_angstrom": [[11.899, 0.0, 0.0], [0.0, 11.899, 0.0], [0.0, 0.0, 11.899]], "sites_fractional": [["O", 0.1344, 0.2586, 0.7829], ["Ba", 0.3781, 0.5228, 0.247], ["La", 0.9179, 0.559, 0.3678], ["O", 0.3015, 0.9958, 0.8138], ["O", 0.6046, 0.5984, 0.5747], ["La", 0.9226, 0.7682, 0.6235], ["O", 0.5024, 0.0607, 0.2348], ["O", 0.1121, 0.5204, 0.2716], ["La", 0.9832, 0.4537, 0.1111], ["La", 0.679, 0.6707, 0.158], ["La", 0.6921, 0.0458, 0.5974], ["La", 0.6438, 0.7698, 0.4816], ["La", 0.1336, 0.6239, 0.8429], ["O", 0.6362, 0.4639, 0.9883], ["O", 0.7833, 0.9953, 0.9267], ["La", 0.201, 0.2992, 0.9651], ["La", 0.0996, 0.0627, 0.759], ["La", 0.1372, 0.7221, 0.2011], ["O", 0.8495, 0.0352, 0.4541], ["O", 0.686, 0.8467, 0.2539], ["O", 0.0985, 0.4792, 0.9586], ["O", 0.1353, 0.496, 0.6832], ["O", 0.2928, 0.8624, 0.1391], ["La", 0.4872, 0.1593, 0.4053], ["O", 0.5371, 0.9279, 0.9798], ["La", 0.8811, 0.8745, 0.3125], ["La", 0.4528, 0.4614, 0.9254], ["La", 0.4261, 0.2214, 0.1363], ["O", 0.5529, 0.9629, 0.4867], ["O", 0.0426, 0.0444, 0.958], ["La", 0.6982, 0.3381, 0.1246], ["O", 0.8281, 0.3718, 0.768], ["La", 0.8306, 0.2471, 0.3923], ["La", 0.1872, 0.8245, 0.481], ["O", 0.043, 0.6639, 0.497], ["La", 0.9931, 0.3525, 0.6725], ["O", 0.0154, 0.2778, 0.4916], ["O", 0.596, 0.1851, 0.0277], ["La", 0.668, 0.859, 0.8379], ["O", 0.5574, 0.6937, 0.8435], ["O", 0.7997, 0.4327, 0.4775], ["O", 0.0617, 0.1283, 0.3049], ["O", 0.7632, 0.7399, 0.9912], ["La", 0.9582, 0.1482, 0.1311], ["La", 0.8217, 0.1857, 0.86], ["O", 0.483, 0.6552, 0.1083], ["O", 0.3314, 0.6232, 0.874], ["O", 0.6578, 0.2192, 0.4872], ["O", 0.2986, 0.7223, 0.6082], ["O", 0.7475, 0.5073, 0.2419], ["La", 0.3793, 0.9883, 0.6206], ["O", 0.3124, 0.9657, 0.4221], ["La", 0.0328, 0.0816, 0.4982], ["La", 0.4967, 0.1078, 0.8619], ["O", 0.3817, 0.273, 0.8706], ["O", 0.3486, 0.3976, 0.075], ["O", 0.09, 0.8792, 0.3164], ["O", 0.9449, 0.7053, 0.8059], ["O", 0.1146, 0.7766, 0.9961], ["O", 0.4426, 0.444, 0.7175], ["O", 0.0976, 0.2982, 0.1277], ["Ba", 0.7616, 0.5688, 0.8489], ["La", 0.2303, 0.033, 0.2588], ["O", 0.8827, 0.9598, 0.1425], ["O", 0.2745, 0.3876, 0.479], ["La", 0.628, 0.4779, 0.4032], ["Ba", 0.639, 0.3525, 0.658], ["La", 0.2078, 0.5602, 0.5124], ["O", 0.6608, 0.169, 0.7631], ["La", 0.9232, 0.8497, 0.9874], ["O", 0.9371, 0.6976, 0.2104], ["O", 0.9336, 0.1461, 0.6936], ["O", 0.8711, 0.3014, 0.0271], ["La", 0.4197, 0.7655, 0.9791], ["O", 0.5421, 0.9648, 0.73], ["O", 0.5399, 0.3408, 0.2758], ["La", 0.1397, 0.319, 0.3298], ["O", 0.2693, 0.6955, 0.3511], ["O", 0.3111, 0.2053, 0.3027], ["O", 0.0543, 0.9113, 0.6144], ["La", 0.4502, 0.6324, 0.6929], ["O", 0.4444, 0.1705, 0.6115], ["Ba", 0.4523, 0.8447, 0.289], ["O", 0.7457, 0.851, 0.6456], ["O", 0.5642, 0.6458, 0.3385], ["La", 0.2179, 0.9555, 0.9833], ["O", 0.9357, 0.3616, 0.2764], ["O", 0.2082, 0.1125, 0.6066], ["La", 0.3037, 0.2961, 0.663], ["O", 0.271, 0.1193, 0.0704], ["O", 0.7747, 0.1688, 0.2124], ["La", 0.671, 0.014, 0.1226], ["O", 0.8221, 0.7252, 0.4432]]}, "structure_after_r2scan": {"lattice_angstrom": [[11.913, -0.085, 0.206], [-0.085, 11.559, -0.316], [0.206, -0.316, 12.267]], "sites_fractional": [["O", 0.1346, 0.2663, 0.7956], ["Ba", 0.3814, 0.524, 0.2504], ["La", 0.9153, 0.5548, 0.3738], ["O", 0.2924, 0.9986, 0.8074], ["O", 0.5989, 0.5955, 0.5803], ["La", 0.9243, 0.77, 0.6217], ["O", 0.4872, 0.0657, 0.2438], ["O", 0.1053, 0.5182, 0.2628], ["La", 0.9697, 0.4594, 0.1109], ["La", 0.6824, 0.6607, 0.1578], ["La", 0.67, 0.0498, 0.5897], ["La", 0.6443, 0.7608, 0.4922], ["La", 0.136, 0.6227, 0.8475], ["O", 0.6531, 0.4813, 0.011], ["O", 0.782, 0.0036, 0.9278], ["La", 0.2036, 0.3076, 0.9704], ["La", 0.1055, 0.0674, 0.7557], ["La", 0.1325, 0.7142, 0.1916], ["O", 0.8491, 0.0423, 0.4546], ["O", 0.6837, 0.8533, 0.2421], ["O", 0.0942, 0.4892, 0.9669], ["O", 0.1827, 0.4809, 0.6838], ["O", 0.286, 0.8612, 0.1355], ["La", 0.4587, 0.1898, 0.4112], ["O", 0.5293, 0.9389, 0.9739], ["La", 0.8758, 0.8794, 0.3062], ["La", 0.4702, 0.467, 0.9417], ["La", 0.4206, 0.2131, 0.1389], ["O", 0.5408, 0.9363, 0.4926], ["O", 0.0443, 0.0363, 0.9478], ["La", 0.6971, 0.3329, 0.1295], ["O", 0.8394, 0.3792, 0.7669], ["La", 0.8226, 0.2378, 0.3861], ["La", 0.1839, 0.8104, 0.4705], ["O", 0.0456, 0.6372, 0.513], ["La", 0.0081, 0.3539, 0.6752], ["O", 0.0269, 0.2951, 0.4877], ["O", 0.5883, 0.1928, 0.0266], ["La", 0.6638, 0.8649, 0.8321], ["O", 0.5584, 0.6916, 0.8463], ["O", 0.7905, 0.4325, 0.4725], ["O", 0.0496, 0.124, 0.2973], ["O", 0.754, 0.7499, 0.9931], ["La", 0.956, 0.1441, 0.1209], ["La", 0.8247, 0.1918, 0.852], ["O", 0.4851, 0.651, 0.1099], ["O", 0.3298, 0.6266, 0.8807], ["O", 0.6444, 0.2227, 0.4758], ["O", 0.3059, 0.7116, 0.5916], ["O", 0.7397, 0.4997, 0.2488], ["La", 0.3738, 0.9819, 0.6178], ["O", 0.2965, 0.9701, 0.4241], ["La", 0.0374, 0.0891, 0.4982], ["La", 0.4981, 0.113, 0.8576], ["O", 0.3801, 0.273, 0.8724], ["O", 0.3534, 0.3983, 0.0785], ["O", 0.0828, 0.8687, 0.3179], ["O", 0.9467, 0.7088, 0.8003], ["O", 0.1099, 0.7728, 0.9903], ["O", 0.476, 0.4439, 0.7493], ["O", 0.0888, 0.3005, 0.1215], ["Ba", 0.7605, 0.5752, 0.8533], ["La", 0.2248, 0.0252, 0.2598], ["O", 0.8898, 0.9519, 0.1367], ["O", 0.3645, 0.3999, 0.5044], ["La", 0.6146, 0.4715, 0.404], ["Ba", 0.6557, 0.3641, 0.6508], ["La", 0.227, 0.5412, 0.5153], ["O", 0.6651, 0.1695, 0.758], ["La", 0.9217, 0.8499, 0.9734], ["O", 0.9305, 0.6792, 0.2045], ["O", 0.9469, 0.1571, 0.685], ["O", 0.8666, 0.2944, 0.0228], ["La", 0.4242, 0.7671, 0.992], ["O", 0.5341, 0.9565, 0.7272], ["O", 0.5298, 0.3364, 0.2739], ["La", 0.1227, 0.3206, 0.3096], ["O", 0.2654, 0.6947, 0.3355], ["O", 0.2945, 0.2168, 0.3036], ["O", 0.0568, 0.9155, 0.605], ["La", 0.4453, 0.626, 0.7026], ["O", 0.4551, 0.1614, 0.6189], ["Ba", 0.4563, 0.8492, 0.2982], ["O", 0.747, 0.8567, 0.6485], ["O", 0.5621, 0.6461, 0.344], ["La", 0.2178, 0.9525, 0.9772], ["O", 0.9249, 0.3531, 0.2686], ["O", 0.2115, 0.1293, 0.6091], ["La", 0.3198, 0.3029, 0.6823], ["O", 0.2574, 0.1168, 0.0761], ["O", 0.7682, 0.16, 0.2077], ["La", 0.6699, 0.0066, 0.1159], ["O", 0.8306, 0.7326, 0.4416]]}, "run_times": ["r²SCAN and HSE06 on the channel's crystal in our DFT code (8 atoms): 8 s on 16 vCPUs (Intel Xeon).", "melt, quench and vibrations of the glass with PET-MAD, 6 runs (93 atoms): 1,016 to 1,353 s each on 4 vCPUs (AMD EPYC).", "r²SCAN relaxation of the glass in our DFT code, 6 runs (93 atoms): 208 to 926 s each on 16 vCPUs (Intel Xeon).", "levels of the glass in our DFT code, once with HSE06 and twice with dielectric-dependent PBE0, 6 runs (93 atoms): 450 to 1,566 s each on 16 vCPUs (Intel Xeon).", "melt and quench of the insulator on the channel with PET-MAD, 10 runs (261 atoms): 1,028 to 2,006 s each on 16 vCPUs (AMD EPYC).", "r²SCAN relaxation of the stack in our DFT code, 10 runs (357 atoms): 230 to 649 s each on 16 vCPUs (Intel Xeon)."]}